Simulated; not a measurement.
{"material": "amorphous SiO₂/largely crystalline HfO₂ with an oxide layer of 50% Lu and 50% Mo", "family": "dipole layers between amorphous silica and largely crystalline hafnia", "design": {"dopant": "Lu", "codopant": "Mo", "share": 50}, "added_cations_1e14_per_cm2": {"Lu": 3.63, "Mo": 3.63}, "method": "Learned potentials made this structure. NEP89 quenched the two films, and PET-MAD relaxed them, and then, with every mass set to 25 u, melted the middle of the stack at 5000 K, held it at 3200 K for 4.5 ps, cooled it to 1400 K in 9 ps and then to 100 K, and relaxed it. r²SCAN at 500 eV (PAW, Γ point, dipole correction) then relaxed it for up to 12 steps, towards 0.12 eV/Å. Atoms tagged 0 stayed where the potentials put them, and those tagged 2 moved as one body. The undoped stacks' and crystalline oxides' values were calculated beforehand in the DFT code, with the same PAW files. A threshold shift is the vacuum step of a blank, which is the same stack with a layer of HfO₂, less this stack's.", "check_against_measurements": "This method missed its check: for six elements, differences between mean shifts were 0.32 V off, where 0.25 was allowed and predicting no change gives 0.44. That supports a large change's direction, and not its size. The other quantities are unchecked. No measured shift was compared for Lu. No measured shift was compared for Mo.", "limits": "There is no silicon channel, gate metal or fixed charge, and the layer was put at the interface by hand. The potentials have no explicit long-range electrostatics. PET-MAD's energies favour large dipoles more than r²SCAN's do, so it probably exaggerates differences between layers. The slab's free faces can set its gap. The melt's height is fixed by an assumed volume for each oxide, which the added thickness mostly repeats.", "note": "This is one small glass. Its step scatters from glass to glass by 0.6 to 1.2 V, depending on the layer, so only the mean of many is a prediction. A state's shares are as the DFT code divides it among the atoms, and another division would give other shares.", "zero_of_the_shifts": "The blank only adds HfO₂ to HfO₂, which should shift nothing, yet its vacuum step lies 0.26 ± 0.05 V from that of the stack with no layer, for an unknown cause. So the zero of these shifts is unsure by about that much, and those from the blank were mostly more negative than the measured ones. This layer's mean shift is negative from the blank and positive from the stack with no layer, so the calculation doesn't show which way it moves a threshold.", "threshold_shift_of_all_cells_V": {"mean": -0.122, "standard_error": 0.081, "cells": 127, "mean_from_the_stack_with_no_layer": 0.147}, "r2SCAN": {"vacuum_step_hafnia_less_silica_eV": -2.352, "slab_gap_eV": 2.831, "highest_filled_state_shares": {"O": 0.91, "Si": 0.04, "Hf": 0.0, "Mo": 0.0, "Lu": 0.04}, "lowest_empty_state_shares": {"O": 0.39, "Si": 0.0, "Hf": 0.04, "Mo": 0.56, "Lu": 0.01}, "threshold_shift_V": 1.377, "largest_force_left_eV_per_angstrom": 1.427, "dopants": {"Lu": {"effective_coordination_number": 4.71, "oxygen_bond_angstrom": 2.168, "share_of_its_oxygens_on_Si": 0.1, "share_of_its_oxygens_on_Hf": 0.75}, "Mo": {"effective_coordination_number": 4.09, "oxygen_bond_angstrom": 1.786, "share_of_its_oxygens_on_Si": 0.12, "share_of_its_oxygens_on_Hf": 0.65}}, "Si_O_Si_bridges": 46, "oxygens_on_one_Si": 4, "O_O_bonds": 0}, "structure_from_the_learned_potentials": {"cell_angstrom": [10.5, 10.5, 30.0], "elements": "O O O O O O Si O Si Si Si O O O O O Si Si Si O O O O O O Si Si Si O O O Si O O O O Si O O O O Si O O O O Si Si O O Si Si O O Si O O O O O Si Si Si Si O O O Si O O O Si O O Hf O O Hf O Hf O O O Hf O Hf O O O O Hf O Hf Hf Hf Hf O O O O O O Hf O O O Hf O Hf O O O O Hf O O Hf Hf O O O Hf O O Hf O Hf O O O Hf Hf O O O Hf Hf O O O O Hf O O O O Mo O O Lu Lu O O O O O O O O Mo Lu O O O Lu O O O Mo Mo", "tags": "10111001101101000101001001100010000101111001000010001111001111100101010121112212222122111221211121121122211112112222121221122112211122122111222111111111111111111111111111", "positions_angstrom": [[7.836, 2.802, 9.475], [5.072, 6.774, 6.439], [5.802, 5.983, 9.75], [7.88, 4.647, 11.396], [0.849, 8.3, 11.975], [7.881, 7.636, 6.102], [1.552, 8.604, 6.444], [5.562, 8.479, 10.813], [4.365, 5.272, 9.676], [4.148, 9.952, 6.277], [8.624, 0.921, 11.65], [3.395, 6.193, 10.582], [2.979, 3.093, 6.346], [3.145, 2.307, 12.107], [3.766, 5.393, 8.169], [9.77, 1.144, 8.534], [4.413, 2.364, 6.578], [5.015, 8.748, 12.331], [8.202, 1.289, 8.937], [4.501, 3.814, 10.39], [1.189, 4.68, 7.928], [5.832, 3.13, 6.27], [1.817, 0.152, 12.094], [2.469, 7.542, 7.309], [9.342, 5.638, 5.381], [0.566, 6.763, 11.639], [3.237, 0.749, 11.744], [9.357, 4.074, 5.827], [6.7, 7.83, 8.293], [0.802, 9.751, 7.308], [0.782, 6.595, 10.023], [0.252, 5.694, 8.789], [4.373, 0.968, 5.729], [9.897, 6.681, 7.788], [2.63, 5.498, 5.846], [7.861, 7.232, 10.627], [3.447, 0.871, 8.731], [8.52, 2.329, 17.849], [0.691, 9.825, 9.851], [5.549, 2.573, 12.729], [9.645, 6.33, 12.253], [7.42, 2.819, 6.55], [1.883, 1.278, 8.548], [4.0, 4.775, 12.731], [0.444, 3.66, 5.739], [4.423, 2.023, 8.166], [1.805, 4.212, 6.471], [0.62, 0.262, 8.547], [7.628, 0.806, 12.852], [3.784, 10.035, 7.869], [9.432, 7.019, 6.248], [6.34, 7.835, 6.716], [4.338, 10.288, 12.54], [9.841, 4.583, 9.658], [6.46, 7.453, 9.858], [1.711, 6.006, 12.509], [8.34, 2.939, 5.141], [7.462, 1.465, 7.483], [5.985, 8.882, 13.609], [3.758, 0.531, 10.247], [4.401, 3.375, 11.995], [8.073, 6.183, 11.876], [3.284, 6.109, 12.188], [3.541, 6.37, 6.894], [8.438, 3.956, 7.225], [7.923, 0.352, 10.214], [2.795, 9.296, 5.572], [8.772, 3.658, 10.47], [5.598, 9.187, 6.152], [9.768, 10.356, 12.003], [0.24, 7.899, 5.705], [0.632, 9.784, 11.459], [7.805, 3.103, 22.84], [1.248, 0.97, 21.124], [3.075, 6.72, 16.913], [2.839, 7.171, 18.924], [7.804, 10.104, 22.841], [3.966, 1.349, 23.338], [7.62, 10.279, 16.689], [1.301, 6.598, 24.433], [7.848, 1.351, 24.798], [10.333, 6.6, 23.039], [10.332, 3.1, 23.041], [2.94, 10.273, 20.299], [2.596, 4.849, 24.809], [1.301, 3.098, 24.433], [4.896, 6.115, 17.902], [4.065, 7.45, 12.762], [6.302, 3.563, 20.247], [7.848, 4.851, 24.796], [6.555, 3.098, 24.427], [8.946, 7.615, 18.001], [9.218, 4.85, 23.325], [1.742, 2.924, 20.83], [0.184, 4.93, 18.807], [10.19, 10.187, 20.696], [0.155, 1.349, 24.854], [1.473, 4.898, 20.538], [6.225, 8.781, 20.724], [5.409, 1.348, 24.859], [7.685, 4.765, 16.429], [3.444, 3.023, 20.018], [1.301, 10.098, 24.434], [0.154, 4.85, 24.855], [2.555, 6.602, 22.852], [1.296, 8.906, 20.174], [4.787, 4.366, 19.379], [2.013, 0.852, 18.658], [6.405, 0.093, 21.111], [10.331, 10.098, 23.042], [1.951, 8.511, 16.906], [4.47, 0.846, 21.17], [5.079, 10.099, 23.046], [6.555, 6.598, 24.427], [2.596, 1.352, 24.81], [5.408, 8.348, 24.858], [7.384, 6.462, 17.692], [9.218, 1.349, 23.326], [6.955, 2.188, 15.374], [2.553, 3.103, 22.85], [7.806, 6.603, 22.84], [2.119, 6.843, 20.74], [7.139, 7.297, 15.783], [2.596, 8.351, 24.807], [3.968, 8.348, 23.336], [0.924, 6.194, 17.406], [0.387, 8.085, 18.24], [5.408, 4.849, 24.858], [7.847, 8.35, 24.795], [9.181, 4.796, 21.294], [4.909, 7.603, 19.59], [0.116, 1.386, 17.842], [0.154, 8.348, 24.855], [5.079, 3.099, 23.046], [4.094, 9.593, 18.786], [6.555, 10.098, 24.428], [9.219, 8.349, 23.325], [4.995, 0.174, 16.352], [3.006, 4.4, 17.884], [3.632, 8.371, 21.176], [5.08, 6.598, 23.044], [3.966, 4.848, 23.337], [2.553, 10.105, 22.851], [4.071, 5.783, 20.671], [8.72, 1.116, 21.107], [0.874, 0.664, 16.296], [5.88, 6.978, 14.601], [0.156, 6.767, 19.814], [5.692, 3.238, 17.652], [8.296, 3.17, 20.309], [8.476, 6.647, 20.615], [6.219, 8.332, 17.977], [9.33, 2.401, 11.401], [9.985, 10.135, 18.704], [6.552, 0.55, 19.116], [4.357, 7.594, 15.571], [6.626, 6.388, 19.614], [9.2, 8.561, 21.259], [0.145, 2.919, 19.477], [6.205, 10.099, 17.584], [5.973, 0.889, 13.885], [2.565, 5.204, 15.4], [8.716, 5.06, 18.785], [5.494, 5.357, 14.859], [2.808, 10.479, 16.89], [7.017, 6.525, 13.048], [0.589, 3.435, 16.958], [3.096, 2.32, 15.888], [2.296, 3.765, 16.398], [7.226, 3.102, 16.815]]}, "structure_after_r2SCAN": {"cell_angstrom": [10.5, 10.5, 30.0], "elements": "O O O O O O Si O Si Si Si O O O O O Si Si Si O O O O O O Si Si Si O O O Si O O O O Si O O O O Si O O O O Si Si O O Si Si O O Si O O O O O Si Si Si Si O O O Si O O O Si O O Hf O O Hf O Hf O O O Hf O Hf O O O O Hf O Hf Hf Hf Hf O O O O O O Hf O O O Hf O Hf O O O O Hf O O Hf Hf O O O Hf O O Hf O Hf O O O Hf Hf O O O Hf Hf O O O O Hf O O O O Mo O O Lu Lu O O O O O O O O Mo Lu O O O Lu O O O Mo Mo", "tags": "10111001101101000101001001100010000101111001000010001111001111100101010121112212222122111221211121121122211112112222121221122112211122122111222111111111111111111111111111", "positions_angstrom": [[7.839, 2.795, 9.483], [5.072, 6.774, 6.439], [5.881, 5.963, 9.729], [7.983, 4.638, 11.386], [1.003, 8.356, 11.948], [7.881, 7.636, 6.102], [1.552, 8.604, 6.444], [5.631, 8.471, 10.79], [4.406, 5.326, 9.651], [4.148, 9.952, 6.277], [8.674, 0.887, 11.64], [3.503, 6.309, 10.559], [2.979, 3.093, 6.346], [3.476, 2.323, 12.176], [3.766, 5.393, 8.169], [9.77, 1.144, 8.534], [4.413, 2.364, 6.578], [5.141, 8.766, 12.325], [8.202, 1.289, 8.937], [4.525, 3.862, 10.34], [1.189, 4.68, 7.928], [5.832, 3.13, 6.27], [1.945, 0.262, 12.092], [2.469, 7.542, 7.309], [9.342, 5.638, 5.381], [0.71, 6.821, 11.598], [3.435, 0.762, 11.801], [9.357, 4.074, 5.827], [6.7, 7.83, 8.293], [0.802, 9.751, 7.308], [0.846, 6.604, 9.984], [0.252, 5.694, 8.789], [4.373, 0.968, 5.729], [9.897, 6.681, 7.788], [2.63, 5.498, 5.846], [7.915, 7.226, 10.636], [3.447, 0.871, 8.731], [9.936, 2.28, 17.25], [0.731, 9.87, 9.878], [5.844, 2.914, 12.644], [9.798, 6.36, 12.195], [7.42, 2.819, 6.55], [1.883, 1.278, 8.548], [4.173, 4.903, 12.678], [0.444, 3.66, 5.739], [4.423, 2.023, 8.166], [1.805, 4.212, 6.471], [0.62, 0.262, 8.547], [7.622, 0.786, 12.795], [3.784, 10.035, 7.869], [9.432, 7.019, 6.248], [6.34, 7.835, 6.716], [4.533, 10.295, 12.587], [9.876, 4.568, 9.653], [6.515, 7.441, 9.854], [1.834, 6.046, 12.475], [8.34, 2.939, 5.141], [7.462, 1.465, 7.483], [6.282, 8.683, 13.463], [3.804, 0.555, 10.254], [4.599, 3.511, 11.937], [8.25, 6.156, 11.82], [3.401, 6.222, 12.169], [3.541, 6.37, 6.894], [8.438, 3.956, 7.225], [7.971, 0.328, 10.207], [2.795, 9.296, 5.572], [8.823, 3.622, 10.455], [5.598, 9.187, 6.152], [9.859, 10.378, 12.05], [0.24, 7.899, 5.705], [0.751, 9.859, 11.487], [9.025, 3.064, 22.646], [2.493, 0.9, 20.918], [4.203, 6.589, 16.75], [4.026, 7.076, 18.755], [9.025, 10.066, 22.646], [5.187, 1.311, 23.143], [8.822, 10.33, 16.516], [2.521, 6.56, 24.238], [9.069, 1.313, 24.603], [11.553, 6.562, 22.844], [11.552, 3.062, 22.846], [4.135, 10.186, 20.12], [3.816, 4.81, 24.614], [2.522, 3.06, 24.239], [6.13, 6.19, 17.769], [4.056, 7.604, 12.738], [7.425, 3.49, 20.2], [9.068, 4.812, 24.601], [7.776, 3.059, 24.233], [10.058, 7.488, 17.886], [10.439, 4.811, 23.13], [2.977, 2.856, 20.606], [1.27, 4.804, 18.705], [11.397, 10.169, 20.479], [1.375, 1.31, 24.659], [2.665, 4.81, 20.375], [7.441, 8.742, 20.581], [6.629, 1.309, 24.664], [8.98, 4.925, 16.052], [4.611, 2.993, 19.664], [2.522, 10.059, 24.239], [1.375, 4.811, 24.66], [3.775, 6.564, 22.657], [2.474, 8.82, 20.033], [6.029, 4.34, 19.2], [3.264, 0.65, 18.43], [7.601, 0.05, 20.95], [11.551, 10.06, 22.847], [2.909, 8.327, 16.771], [5.647, 0.804, 20.978], [6.3, 10.06, 22.851], [7.776, 6.559, 24.232], [3.816, 1.314, 24.615], [6.628, 8.309, 24.664], [8.462, 6.431, 17.472], [10.439, 1.311, 23.131], [7.978, 2.432, 15.082], [3.774, 3.065, 22.656], [9.026, 6.564, 22.646], [3.306, 6.753, 20.556], [7.96, 7.402, 15.619], [3.816, 8.312, 24.612], [5.188, 8.31, 23.141], [2.095, 6.031, 17.385], [1.489, 7.973, 18.136], [6.629, 4.81, 24.664], [9.068, 8.312, 24.6], [10.375, 4.759, 21.093], [6.107, 7.585, 19.402], [1.472, 1.276, 17.539], [1.374, 8.309, 24.661], [6.3, 3.06, 22.851], [5.311, 9.471, 18.618], [7.776, 10.059, 24.233], [10.439, 8.31, 23.13], [6.168, 0.296, 16.247], [4.504, 4.347, 17.375], [4.831, 8.306, 20.999], [6.3, 6.559, 22.849], [5.187, 4.81, 23.142], [3.774, 10.066, 22.656], [5.262, 5.697, 20.511], [9.939, 1.09, 20.935], [2.282, 0.557, 16.015], [6.543, 7.196, 14.622], [1.294, 6.658, 19.71], [7.222, 3.409, 17.565], [9.424, 3.139, 20.18], [9.644, 6.636, 20.415], [7.506, 8.404, 17.884], [9.39, 2.366, 11.372], [11.202, 10.069, 18.495], [7.791, 0.564, 18.976], [5.242, 8.092, 15.778], [7.808, 6.324, 19.438], [10.401, 8.549, 21.063], [1.341, 2.792, 19.311], [7.426, 10.152, 17.421], [6.305, 1.512, 14.051], [3.222, 5.238, 15.183], [9.792, 4.875, 18.565], [5.785, 5.74, 15.185], [4.08, 10.09, 16.679], [7.328, 6.401, 13.128], [1.987, 3.259, 16.859], [4.41, 2.459, 15.109], [3.536, 3.723, 16.022], [8.599, 3.243, 16.489]]}, "run_times": ["melt and quench of 2 cells with the learned potential PET-MAD, 64 runs (170 atoms): 2,502 to 6,261 s each on 4 vCPUs (AMD EPYC, Intel Xeon).", "r²SCAN relaxation, 128 runs (170 atoms): 121 to 1,230 s each on 16 vCPUs (AMD EPYC, Intel Xeon).", "HSE06 single point, 4 runs (170 atoms): 420 to 879 s each on 16 vCPUs (AMD EPYC)."]}